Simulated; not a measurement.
{"formula": "Sr6IrCu", "space_group": "C2/m", "property": "optical response and colour of a metal", "method": {"name": "r²SCAN+rVV10", "program": "dft", "known_error": "In our tests on 21 metals, its reflectance near 633 nm missed the measured one by 4 percentage points in the median, but by 19 to 28 in copper, TiN and AuAl₂, and in an earlier test by 38 in VN."}, "notes": ["The spectrum is that of independent particles, without local fields or spin–orbit coupling. The free electrons' damping isn't calculated, but taken as 0.1 eV. The transitions between bands are smeared by 0.1 eV, and their lifetimes, which would smooth peaks and dips, are left out.", "A reflectance is a flat surface's at normal incidence, and the colour is that of its mirror reflection in daylight. They and ε are means over polarisations. The film is free-standing and has that mean ε, and the sunlight is AM1.5G. The sphere is far smaller than the wavelength, and a value for a range is a mean over photon energy.", "Local fields would change ε most for light polarised perpendicular to its layers.", "The lowest plasmon is taken as the first energy at which ε₁ rises through zero with an ε₂ under 2, or under 5 if that zero is sharp. The strongest peak of energy loss can lie far higher."], "structure": {"cell": {"a": 7.43, "b": 12.898, "c": 7.416, "beta": 107.5}, "sites": [["Sr", "4i", 0.2476, 0, 0.7609], ["Sr", "8j", 0.2346, 0.1582, 0.2432], ["Ir", "2a", 0, 0, 0], ["Cu", "2d", 0, 0.5, 0.5]], "relaxed_in": "r²SCAN+rVV10", "starting_structure": "a calculated one from the Alexandria database"}, "values": {"unscreened_plasma_energy_of_free_electrons_eV": 2.54, "least_unscreened_plasma_energy_over_polarisations_eV": 2.39, "polarisation_of_plasmon_and_onset": "in the direction in which the crystal conducts best", "lowest_plasmon_eV": 5.75, "interband_onset_eV": null, "reflectance_percent": {"450 nm": 45, "550 nm": 56, "633 nm": 58, "650 nm": 58}, "permittivity_at_633_nm": {"ε1": -5.8, "ε2": 9.0}, "interband_ε2": {"0.5 eV": 44, "0.75 eV": 32, "1 eV": 24, "1.25 eV": 21, "1.5 eV": 15, "2 eV": 8.5, "3 eV": 4.4, "5 eV": 1.9}, "plasmonic_quality_−ε1/ε2_at_633_nm": 0.64, "colour_CIELAB": {"L*": 79, "a*": 0, "b*": 10, "C*": 10}, "sunlight_absorbed_by_an_opaque_piece_percent": 43, "daylight_through_a_10_nm_film_percent": 51, "width_of_hyperbolic_range_eV": 0.0, "absorption_of_a_small_sphere_in_water_um2_per_um3": {"400 to 700 nm": 44, "700 to 1350 nm": 8.3}, "mean_interband_ε2_from_800_to_2500_nm": 26}, "ground_state": {"method": "r²SCAN+rVV10", "program": "dft", "energy_above_hull_meV_per_atom": 60, "magnetic_order": "none"}, "notes_on_the_results": {"notes": ["The free electrons' plasma energy is 2.54 eV (2.7 along b, 2.5 nearly perpendicular to the ab plane and 2.4 at 6° from a). The plasmon is given for light polarised in the direction in which the crystal conducts best. With the transitions between bands, the lowest plasmon lies at 5.75 eV, where that polarisation's ε₁ rises through zero and ε₂, with the free electrons' part, is 1.5.", "Up to 8 eV, the mean ε₂ of the transitions between bands has a local peak of 1.8 at 6.8 eV. For light polarised in the direction in which the crystal conducts best, the ε₂ of the transitions between bands is already over 1 at 0.3 eV, the lowest energy that is looked at, so no onset is given. A clear window, in which it stays under 1 just above the plasmon, is looked for only where the plasmon lies under 5 eV.", "At 633 nm, depending on the polarisation, the reflectance runs from 53 to 61%, a contrast of 8 points.", "Between 0.5 and 5 eV, a small sphere of it in water absorbs with its most prominent peak at 4.40 eV, where its cross-section for each volume is 103 μm² per μm³ and ε is −1.7 + 2.5i for the polarisation that absorbs most. The sphere's plasmon needs ε₁ near −3.5 and a small ε₂.", "From 7.47 eV to 7.94 eV, ε₁ is negative for one polarisation and positive for another, and that is the widest of several such stretches. But to count as hyperbolic it has to be larger in size than ε₂ in both, and no such range is 0.05 eV wide. Within that stretch it comes nearest at 7.77 eV, where ε is −0.25 + 1.5i at 33° from a and 0.24 + 1.5i along b."]}, "run_times": {"this_property": ["r²SCAN+rVV10 single point with independent-particle optics (8 atoms, 192 k-points, 173 bands, k·p interpolation between the k-points): 45 s on 16 vCPUs (AMD EPYC)."]}}